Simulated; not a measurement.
{"formula": "Sn2SeCl2", "space_group": "R-3m", "property": "electric field gradients and quadrupole couplings", "method": {"name": "r²SCAN+rVV10", "program": "dft", "known_error": "In our tests on 74 crystals, 83 quadrupole couplings of various elements lay typically 10% from the measured ones, and within 25% four times in five, though small ones can be far off."}, "notes": ["The gradients are for atoms at rest. Vzz is the tensor's principal value of largest size. A coupling is the size of eQVzz/h, for the isotope's tabulated quadrupole moment Q (Stone, IAEA, INDC(NDS)-0833, 2021).", "Spin–orbit coupling is left out, which can move the gradients at and beside Sn. In our tests it moved some heavy elements' by next to nothing, and Bi's in Bi₂Se₃ by over half.", "The remaining notes are on the crystal's structure and ground state.", "The gap in r²SCAN+rVV10 is typically 20 to 30% too narrow, by our tests."], "structure": {"cell": {"a": 4.228, "c": 27.593}, "sites": [["Sn", "6c", 0, 0, 0.3973], ["Se", "3a", 0, 0, 0], ["Cl", "6c", 0, 0, 0.2158]], "relaxed_in": "r²SCAN+rVV10", "starting_structure": "a calculated one from the Alexandria database"}, "values": {"sites": {"Sn": {"Vzz_1e21_V_per_m2": 1.19, "asymmetry": 0.0}, "Se": {"Vzz_1e21_V_per_m2": 0.88, "asymmetry": 0.0}, "Cl": {"Vzz_1e21_V_per_m2": -2.17, "asymmetry": 0.0, "Vzz_axis": "along c", "isotope": "35Cl", "quadrupole_coupling_size_MHz": 4.28, "highest_NQR_line_MHz": 2.14}}}, "ground_state": {"method": "r²SCAN+rVV10", "program": "dft", "energy_above_hull_meV_per_atom": 97, "magnetic_order": "none"}, "notes_on_the_results": {"notes": ["By Löwdin's projections, Cl's p orbital along the axis of Vzz holds 1.84 electrons, and the two across it 1.78 each on average. These counts move charge from anions to cations, so they compare only between sites with like neighbours, and to about 0.03 electron. In our tests an imbalance of under 0.2 electron followed the gradient poorly."]}, "run_times": {"this_property": ["r²SCAN+rVV10 single point with electric field gradients (5 atoms, 338 k-points): 16 s on 4 vCPUs (Intel Xeon).", "r²SCAN+rVV10 single point (5 atoms, 338 k-points): 19 s on 4 vCPUs (Intel Xeon).", "Together these used 2.3 vCPU-minutes."]}}